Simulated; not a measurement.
{"formula": "Ni3Al", "space_group": "Pm-3m", "property": "core-level shift in X-ray photoemission", "of": {"line": "Al 2p", "reference": "aluminium, in space group 225"}, "method": {"name": "r²SCAN without spin–orbit coupling, with a core electron lifted to the Fermi level on one atom in a supercell of 64 atoms, and the valence electrons relaxed (ΔSCF). Our own script subtracts the reference crystal's result", "program": "VASP 6.6.1", "known_error": "Our only tests on magnets were ten lines of Fe, Co, Ni, NiO, Co₃Sn₂S₂, CuBi₂O₄ and VN (to which r²SCAN gives moments), of which divalent Cu's lay 1.5 eV below the measured one, and the others from 0.7 below to 0.4 above, while in ionic oxides without moments most lines were about 1 eV too high."}, "notes": ["A positive shift is a higher binding energy than the reference's. The initial-state part is from the level's depth in the ground state, and the screening part is positive where the hole is screened less well than in the reference. Satellites, vibrations and surfaces are left out.", "The level's depth is from the crystal's own cell, and the screening part from two runs of the supercell with the same settings, with the hole and without. There the hole's atom is a species of its own, and the others may have softer PAW files.", "The reference was calculated at its measured structure.", "The remaining notes are on the crystal's structure and ground state.", "r²SCAN can give a metal moments that are too large, or that the real one lacks, and can choose the wrong order."], "structure": {"cell": {"a": 3.526}, "sites": [["Ni", "3c", 0, 0.5, 0.5], ["Al", "1a", 0, 0, 0]], "relaxed_in": "r²SCAN", "starting_structure": "a calculated one from the Materials Project"}, "values": {"binding_energy_from_the_fermi_level_eV": 71.94, "binding_energy_shift_eV": -0.76, "initial_state_part_eV": -1.22, "screening_part_eV": 0.46, "counted_from": "the Fermi level", "reference_counted_from": "the Fermi level"}, "ground_state": {"method": "r²SCAN", "program": "our DFT code", "energy_above_hull_meV_per_atom": 0, "magnetic_order": "ferromagnetic"}, "notes_on_the_results": {"notes": ["The spins were started in the crystal's ferromagnetic order. The reference, aluminium, is calculated with no moments allowed, so any shift includes what the moments themselves do."]}, "run_times": {"this_property": ["VASP, r²SCAN ground state with its core levels, 2 runs: 12 s (1 atom, 23×23×23 k-mesh) and 1.7 min (4 atoms, 4,394 k-points, spin-polarised) on 16 vCPUs (AMD EPYC).", "VASP, r²SCAN ΔSCF core-level binding energy from a ground state and a core-hole run, 2 runs (4×4×4 k-mesh): 77 s (27 atoms) and 16 min (64 atoms, spin-polarised) on 16 vCPUs.", "Together these used 5.1 vCPU-hours.", "Its runs, timed or not, include those on its reference."]}}